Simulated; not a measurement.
{"formula": "KHfS2F", "space_group": "P2_1/m", "property": "point defect", "of": {"defect": "S vacancy", "site": ["S", "2e", 0.657, 0.25, 0.3662]}, "method": {"name": "r²SCAN supercell at one k-point, searched from several starting structures in PBEsol, corrected for its size, and set against HSE06's band edges", "program": "VASP 6.6.1, with our DFT code for the band edges and the permittivity, and pydefect 0.10.1 for the correction", "known_error": "Seven anion vacancies' levels were 0.6 eV from measured ones on average; formation energies were 0.5 eV off for Schottky and Frenkel pairs, nearly all in halides, and a like calculation of neutral oxygen vacancies was 0.8 eV off."}, "notes": ["The remaining notes are on the crystal's structure and ground state.", "The gap in r²SCAN is typically 20 to 30% too narrow, by our tests."], "caution": "Some of these results are doubtful; see the notes after them.", "values": {"host_band_gap_eV": 2.75, "stable_charges": [2, 1], "further_charges_may_be_stable": true, "transition_levels": [{"charges": "+2/+1", "above_valence_band_eV": null, "below_conduction_band_eV": null}], "formation_energy_with_fermi_level_at_valence_band_top_eV": {"+2": -2.65, "+1": null}, "formation_energy_with_fermi_level_in_mid_gap_eV": 0.1, "growth_for_these_energies": {"favours_the_defect": "most", "chemical_potentials_from_elements_at_0_K_eV": {"S": -2.21}, "in_equilibrium_with": ["solid K₂HfS₂F₂ from our own calculations", "solid HfS from the Materials Project"]}, "opposite_growth": {"chemical_potentials_from_elements_at_0_K_eV": {"S": 0.0}, "in_equilibrium_with": ["elemental S"], "adds_to_formation_energy_eV": 2.21}}, "structure": {"cell": {"a": 7.565, "b": 3.702, "c": 8.61, "beta": 107.87}, "sites": [["K", "2e", 0.203, 0.25, 0.3039], ["Hf", "2e", 0.3259, 0.25, 0.8231], ["S", "2e", 0.657, 0.25, 0.3662], ["S", "2e", 0.6822, 0.25, 0.9657], ["F", "2e", 0.0506, 0.25, 0.7591]], "relaxed_in": "r²SCAN", "starting_structure": "a guess, made by putting other elements into another crystal's structure, and relaxing or resizing it with learned potentials"}, "ground_state": {"method": "r²SCAN", "program": "our DFT code", "energy_above_hull_meV_per_atom": 0, "magnetic_order": "none"}, "notes_on_the_results": {"notes": ["Charges from +2 to 0 were calculated, in a supercell of 50 atoms whose images lie 10.3 Å apart. There, at one mean-value k-point, away from Γ, VASP relaxed six defect structures with PBEsol, and then, with r²SCAN, the best at each charge that the defect held. A relaxation stops, often at its first step in the second functional, once it is predicted to gain under 4 meV more in the first or 8 meV in the second, and that gain is counted. One that runs out of steps may have up to 50 meV left. The size correction (after Kumagai and Oba) uses a static permittivity of 6 to 27 by axis. Of two sites it is on the one that is lowest at a charge of +2, by 0.41 eV in PBEsol. Its other charges were started only there, and on another site its levels may differ.", "Aligned by the mean electrostatic potential, HSE06's valence-band top lies 0.34 eV below r²SCAN's, and its conduction-band bottom 0.20 eV above r²SCAN's, whose gap is 2.21 eV with the supercell's settings. These values leave out spin–orbit coupling, which hardly changes the ground state's gap. Unless it is said below, a deep level stays put while those edges move, so its depth changes by that edge's shift.", "The level (+2/+1) isn't settled: at a charge of +1, no state was found that holds its electron, but with a calculated band mass of 0.74 free-electron masses that would be bound too tightly for a hydrogen-like model. It isn't known whether the defect can turn negative.", "At a charge of +2, its 2 nearest Hf (at first 2.50 Å away) move about 0.4 Å outwards.", "These further numbers aren't settled. With a calculated band mass of 0.74 free-electron masses, a hydrogen-like model would bind the electron at a charge of +1 by roughly 0.33 eV, though it doesn't hold for so tight an orbit.", "With the Fermi level at the valence-band top, F on S's site and a distant vacancy of F together cost 0.6 eV less, so there this vacancy may turn into such a pair. Whether a charge more negative than +1 is stable isn't known, since that turns on an energy that this method can't give.", "These numbers aren't settled, and are only for information. With the Fermi level at the valence-band top, the formation energy came out at −0.15 eV or less at a charge of +1 and 2.52 eV or less at 0. A bound isn't a run's energy, but that of the next charge with a weakly bound carrier added.", "F₂ is taken as no richer than at 1000 K and 1 bar, and all else is at 0 K. With the Fermi level less than 1.32 eV above the valence-band top its energy is below zero, so it would form until it had pushed the Fermi level back.", "HSE06 often makes so wide a gap too narrow, by a few tenths of an eV or, in the widest, by over 2 eV, so levels may lie further from one edge or both than is given, and one just inside the true gap may be missed. The edges' error also passes into the formation energies of charged states, and of those with a shallow or localised carrier."]}, "run_times": {"this_property": ["Our DFT code, r²SCAN single point (10 atoms, 36 k-points): 15 s on 4 vCPUs (Intel Xeon).", "Our DFT code, HSE06 single point with band energies (10 atoms, 48 k-points, bands at 2 k-points): 1.9 min on 16 vCPUs (Intel Xeon).", "Our DFT code, r²SCAN single point with band energies (10 atoms, 80 k-points, bands at 4 k-points): 20 s on 4 vCPUs (Intel Xeon).", "Our DFT code, r²SCAN DFPT Γ-point phonons, permittivity and Born charges with their ground state (10 atoms, 72 k-points, further k-points of its own for the field's response): 42 s on 16 vCPUs (AMD EPYC).", "pydefect, finite-size charge corrections, 5 runs: 2 to 3 s each on 4 vCPUs, summing to 11 s.", "Its runs, timed or not, include those on the perfect crystal, and any on an element, but not those behind its hull of competing phases."]}}